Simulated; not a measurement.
{"fragment": "CH3C(CH3)NCCHN", "formula": "C5H7N2", "face": "CoSi₂(110)", "about": "Part of a network of reactions for the thermal atomic layer deposition of CoSi2 on itself. The slab was cut from the crystal at rev-vdW-DF2's lattice (a = 5.349 Å), and is 7.6 Å thick, with its lowest 60% of atoms held and Co and Si outermost. In rev-vdW-DF2 its surface energy is 16% above that of the lowest face that was tried, (111), at chemical potentials midway between those of the film's equilibria with its two neighbouring solids. In rev-vdW-DF2's tests of this slab with Cl, CO and an adatom, a finer k-mesh than the energies' moved an energy of adsorption by up to 0.03 eV (1.8%), a wider cell (where the site was the same) by 0.02 eV (1.3%), and more held layers by 0.03 eV (1.8%), where the percentages are of those energies' mean size.", "method": "Plane-wave PAW DFT. rev-vdW-DF2 made the structures and vibrations, from starts that learned potentials proposed, and r²SCAN+rVV10, optB88-vdW and RPBE are single points on those structures. optB88-vdW is close kin to rev-vdW-DF2, so their agreement shows little, and RPBE has no dispersion, so it binds large fragments too weakly. A star marks what is adsorbed. Each fragment is alone in its cell on a clean face, where a film that grows is crowded and rough. Energies are electronic, with no zero-point energy unless they say so. The slab is Co30Si60, with its lowest 54 atoms held, in a cell of 1.21 nm² by 25 Å, with a dipole correction. Its k-mesh is 2×2 shifted for structures and 3×3 shifted for energies, which are extrapolated from a Gaussian smearing of 0.2 eV. Each energy had a search for lower electronic states. rev-vdW-DF2's also tested for a magnet, and the other methods have spin only where it found one. Free molecules and solids were relaxed in rev-vdW-DF2 too, in cells and meshes of their own, and each method has one cutoff for them and the slab. Atoms count as bonded within 1.22 times the sum of their covalent radii plus 0.1 Å, and hollows of different stacking aren't told apart. Wavenumbers are with the slab held still, so by the reduced mass the stretch of a bond to one of its atoms is too low, by up to about half where that atom is much the lighter.", "search": "The learned potential PET-MAD relaxed 112 starts, which were made by docking it at random sites. It then tried 96 changes to the lowest. Another learned potential relaxed 144 more starts. DFT relaxed 4 of the proposed structures.", "known_errors": ["Against 9 binding energies of H, O and small molecules on Ru, Rh and Ir, derived from measurements, the mean absolute error was 0.33 eV (29% of the mean size) in rev-vdW-DF2, 0.49 (43%) in r²SCAN+rVV10, 0.33 (29%) in optB88-vdW and 0.29 (25%) in RPBE. In rev-vdW-DF2, all of them were too strong. RPBE's error is mostly that of NH₃ and two alkanes, which it binds too weakly or not at all. In rev-vdW-DF2, 7 differences between them of over 0.2 eV (0.61 on average) were 25% off, and 100% had the right sign. So rev-vdW-DF2 missed our pass mark (0.2 eV and 25%, with differences under 50% off and 85% right in sign). Trends between faces are barely tested. No measured case had a halogen, a precursor or a large ligand, or was on Mo or a compound.", "A random 75 early fragments were searched again, about three times as hard and from another seed. In rev-vdW-DF2 that found a state over 0.1 eV lower (3% of a mean formation energy) in 6 of them, by at most 0.8 eV. The larger ones among them had had about 50 to 65 starts on PET-MAD, where later ones have 112."], "first_starts_that_became_something_else_on_PET-MAD": {"CH3C(CH3)NCCN* + H*": 5, "cyclo[C(CH3)2NCCHN]*": 2, "CH3C(CH3)NC* + HCN*": 2, "cyclo[C(CH3)2C(CHN)N]*": 1, "others": 2}, "formation_energy_eV": {"reaction": "5 CH4(g) + 2 NH3(g) → CH3C(CH3)NCCHN* + 9.5 H2(g)", "rev-vdW-DF2": 4.86, "r²SCAN+rVV10": 5.45, "optB88-vdW": 4.77, "RPBE": 6.98, "range": "2.21 eV, 40% of their mean size (0.68 eV without RPBE)", "signs": "agree"}, "in_rev-vdW-DF2": {"bonded": "N to 1 Co; C to 1 Co and 1 Si; N to 1 Co and 1 Si", "bonds_to_the_slab_Å": {"N10–Co(s)": [1.91], "C11–Si(s)": [1.89], "C11–Co(s)": [2.12], "N14–Si(s)": [1.78], "N14–Co(s)": [1.95]}, "own_bonds_Å": {"C1–C5": 1.49, "C5–C6": 1.5, "C5–N10": 1.29, "N10–C11": 1.39, "C11–C12": 1.44, "C12–N14": 1.32}, "bader_charge_e": -1.64, "bader_charges_e": {"C1": 0.02, "C5": 0.64, "C6": 0.02, "N10": -1.23, "C11": -0.36, "C12": 0.55, "N14": -1.51}, "work_function_eV": {"clean": 5.09, "with_it": 3.93}, "d_band_centre_of_the_bonded_atoms_when_clean_eV": -1.17, "largest_move_of_a_slab_atom_Å": 0.22, "wavenumbers_cm-1": "32 78 82 99 131 195 199 259 278 379 405 418 450 482 532 606 719 808 818 916 928 1003 1055 1113 1202 1246 1290 1352 1359 1387 1407 1412 1427 1429 1634 2930 2936 2950 2982 2987 3031 3042", "poses_and_their_eV_above_it_on_the_structures_mesh": [["N to 1 Co; C to 1 Co and 1 Si; N to 1 Co and 1 Si", 0.0], ["N to 1 Si; C to 1 Co and 1 Si; N to 2 Si", 0.11], ["C to 1 Si; N to 1 Co; C to 1 Co and 1 Si; N to 1 Co and 1 Si", 0.39]], "structure_Å": "C1 0.00 0.00 3.58; H2 0.88 -0.50 4.03; H3 0.32 0.57 2.70; H4 -0.38 0.70 4.34; C5 -1.04 -1.00 3.23; C6 -1.52 -1.96 4.28; H7 -0.66 -2.50 4.70; H8 -2.24 -2.68 3.88; H9 -1.99 -1.41 5.12; N10 -1.49 -1.05 2.02; C11 -2.45 -1.86 1.42; C12 -3.85 -1.72 1.70; H13 -4.17 -0.90 2.37; N14 -4.77 -2.50 1.16; Co(s) -1.39 -0.50 0.19; Si(s) -1.84 -2.92 -0.02; Co(s) -6.40 -2.22 0.12; Si(s) -4.50 -3.78 -0.04"}, "run_times": ["a search for a fragment's poses with the learned potential PET-MAD (104 atoms): 1,589 s on 16 vCPUs (AMD EPYC).", "relaxations with a learned potential, and not DFT (104 atoms): 34 s on one shared H100.", "rev-vdW-DF2 relaxation of a slab, 5 runs (90 to 104 atoms): 25 to 671 s each on 16 vCPUs (AMD EPYC, Intel Xeon).", "rev-vdW-DF2 single point on a slab, with a search for lower electronic states, 3 runs (90 to 104 atoms): 59 to 470 s each on 16 vCPUs (AMD EPYC, Intel Xeon).", "r²SCAN+rVV10 single point on a slab, with a search for lower electronic states, 2 runs (90 to 104 atoms): 132 to 598 s each on 16 vCPUs (AMD EPYC, Intel Xeon).", "optB88-vdW single point on a slab, with a search for lower electronic states, 2 runs (90 to 104 atoms): 54 to 154 s each on 16 vCPUs (AMD EPYC, Intel Xeon).", "RPBE single point on a slab, with a search for lower electronic states, 2 runs (90 to 104 atoms): 38 to 79 s each on 16 vCPUs (AMD EPYC, Intel Xeon).", "rev-vdW-DF2 force constants of an adsorbate by finite differences in the DFT code, 3 runs (104 atoms): 377 to 2,135 s each on 16 vCPUs (AMD EPYC, Intel Xeon)."]}